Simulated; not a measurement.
{"formula": "CuAg6", "space_group": "C2/m", "property": "orbital make-up of the electronic states", "method": {"name": "r²SCAN, with Löwdin's projections of the states", "program": "our DFT code", "known_error": "In our tests on 61 crystals, our DFT code and VASP agreed within 0.05 eV on a centre and 1 point on a share nine times in ten, but another choice of orbitals often changes a share by 10 to 60% of itself, and typically moves a centre by 0.1 eV, or by 0.3 for an early metal's d and 0.7 for a metal's p."}, "notes": ["Our DFT code projects the states on free atoms' orbitals, made orthogonal by Löwdin's method, and our own script averages over energy, so counts and shares are approximate.", "A shell's centre is the mean energy of the middle 80% of its filled states, over all its element's atoms, and its marks are the means around their 10% and 90% points. Its count includes its share of the bonds, so a formally empty shell has one too.", "Energies are from the Fermi level, and states are counted down to −12 eV. A shell may have gaps between its marks, so its centre is a mean and needn't be a level. Weight in a distant band can pull a mark far out, and the centre too.", "Densities of states are of both spins, and are converged to about 5%, except beside narrow peaks and in dips. Those at the Fermi level are averaged over about 0.1 eV, so beside a steep edge they take in its tail."], "caution": "Some of these results are doubtful; see the notes after them.", "structure": {"cell": {"a": 9.566, "b": 2.872, "c": 8.42, "beta": 93.98}, "sites": [["Cu", "2a", 0, 0, 0], ["Ag", "4i", 0.1396, 0, 0.5698], ["Ag", "4i", 0.299, 0, 0.1356], ["Ag", "4i", 0.4226, 0, 0.7297]], "relaxed_in": "r²SCAN", "starting_structure": "a calculated one from the Open Quantum Materials Database"}, "values": {"filled_shells": {"Cu 3d": {"electrons_per_atom": 9.8, "centre_eV": -2.44, "lower_mark_eV": -3.9, "upper_mark_eV": -2.0}, "Ag 4d": {"electrons_per_atom": 9.9, "centre_eV": -4.84, "lower_mark_eV": -6.2, "upper_mark_eV": -3.4}}, "states_at_the_fermi_level_per_eV_per_atom": 0.27, "mean_states_per_eV_per_atom_in_ranges_from_the_fermi_level": {"−1.5 to 0 eV": 0.25, "−0.3 to 0 eV": 0.25, "0 to 0.3 eV": 0.27, "0 to 1.5 eV": 0.26}, "shares_at_the_fermi_level_percent": {"Ag 4d": 13, "Cu 3d": 4, "the rest": 83}, "states_at_the_fermi_level_per_eV_per_atom_of_its_element": {"Cu 3d": 0.084, "Ag 4d": 0.04}}, "ground_state": {"method": "r²SCAN", "program": "our DFT code", "energy_above_hull_meV_per_atom": 49, "magnetic_order": "none"}, "notes_on_the_results": {"notes": ["Within 1.5 eV of the Fermi level the density of states, per eV and atom and averaged over about 0.1 eV, is highest (0.28) at +0.20 eV. Within 1.5 eV of the Fermi level it is lowest (0.24) at +0.50 eV.", "The rest of the states lies in shells that aren't named, such as most elements' outer s, or in no orbital, as between the atoms. At the Fermi level it is so large that the named shells are a poor description. Most metals' empty p shells aren't projected on, so their neighbours' counts and shares take in part of that weight.", "The remaining notes are on the crystal's structure and ground state.", "Another structure of this formula, one from OQMD in space group I4/mmm, lies 10 meV per atom below the crystal."]}, "run_times": {"this_property": ["Our DFT code, r²SCAN single point with density of states (7 atoms, 845 k-points, 4,608-point k-mesh for the density of states): 72 s on 16 vCPUs (Intel Xeon)."]}}